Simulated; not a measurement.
{"formula": "In3AlSb4", "space_group": "P-43m", "property": "infrared spectrum", "method": {"name": "r²SCAN+rVV10, from the harmonic vibrations at Γ and the Born charges, with the response to a field in r²SCAN", "program": "dft", "known_error": "In our tests of r²SCAN on 200 measured infrared and Raman lines of 41 crystals, half of the frequencies were within 1.6% and nine in ten within 7%, soft ones worst, but no intensity was compared with a measurement."}, "notes": ["By symmetry, the optical modes are A1 + E, seen in Raman spectra alone; 4T2, seen in both Raman and infrared spectra; and 2T1, seen in neither.", "The lines are at their harmonic, transverse frequencies. Stability away from Γ wasn't calculated. Intensities are areas, averaged over directions and for a mole of the formula as it's written. A relative one has the largest as 100, and is null where symmetry forbids the line. Only the main shares of the kinetic energy are given. A line with no motion named may still stretch bonds.", "The values leave out spin–orbit coupling.", "The remaining notes are on the crystal's structure and ground state.", "Without spin–orbit coupling, a narrow gap in r²SCAN+rVV10 of a compound of Sb, Te, Hg or Tl can be too wide as well as too narrow.", "With spin–orbit coupling a gap in r²SCAN+rVV10 is usually too narrow, so it needn't be nearer the real one than the gap without."], "caution": "Some of these results are doubtful; see the notes after them.", "values": {"infrared_active_lines": 4, "strongest_line_cm-1": 176, "its_intensity_km_per_mol": 601, "total_intensity_km_per_mol": 1187, "highest_polar_longitudinal_frequency_cm-1": 300, "lines": [{"frequency_cm-1": 39, "symmetry": "T1", "relative_intensity": null, "raman_active": false, "kinetic_energy": "In 55%, Sb 45%"}, {"frequency_cm-1": 51, "symmetry": "T2", "relative_intensity": 1, "raman_active": true, "kinetic_energy": "Sb 57%, In 35%"}, {"frequency_cm-1": 147, "symmetry": "A1", "relative_intensity": null, "raman_active": true, "kinetic_energy": "Sb 100%"}, {"frequency_cm-1": 148, "symmetry": "E", "relative_intensity": null, "raman_active": true, "kinetic_energy": "Sb 100%"}, {"frequency_cm-1": 163, "symmetry": "T2", "relative_intensity": 8, "raman_active": true, "kinetic_energy": "In 74%, Sb 25%", "motion": "stretches In–Sb"}, {"frequency_cm-1": 176, "symmetry": "T2", "relative_intensity": 100, "raman_active": true, "kinetic_energy": "In 50%, Sb 49%", "motion": "stretches In–Sb"}, {"frequency_cm-1": 178, "symmetry": "T1", "relative_intensity": null, "raman_active": false, "kinetic_energy": "Sb 55%, In 45%", "motion": "stretches In–Sb"}, {"frequency_cm-1": 296, "symmetry": "T2", "relative_intensity": 89, "raman_active": true, "kinetic_energy": "Al 87%", "motion": "stretches Al–Sb"}]}, "structure": {"cell": {"a": 6.427}, "sites": [["In", "3c", 0, 0.5, 0.5], ["Al", "1a", 0, 0, 0], ["Sb", "4e", 0.2415, 0.2415, 0.2415]], "relaxed_in": "r²SCAN+rVV10", "starting_structure": "an ordered model of a disordered alloy, made by putting other elements into a structure from the Materials Project or the Crystallography Open Database and relaxing it with the learned potential PET-OMat"}, "ground_state": {"method": "r²SCAN+rVV10", "program": "dft", "energy_above_hull_meV_per_atom": 6, "magnetic_order": "none"}, "notes_on_the_results": {"notes": ["The second strongest line, at 296 cm⁻¹, is 89% as strong as the strongest, so a small error could make them change places.", "The Born charges, as means over directions and each element's atoms, are 2.26 for In, 1.80 for Al and −2.15 for Sb. A flat surface's strongest phonon polariton, at which the permittivity is −1, lies at 300 cm⁻¹.", "The remaining notes are on the crystal's structure and ground state.", "Another structure of this formula, one built by analogy with a form of In₃GaSb₄, in space group I-42m, lies 5 meV per atom below the crystal."]}, "run_times": {"this_property": ["r²SCAN+rVV10 finite-difference Γ-point phonons with their ground state (8 atoms, 128 k-points): 30 s on 16 vCPUs (AMD EPYC).", "r²SCAN DFPT permittivity and Born charges with their ground state (8 atoms, 128 k-points, 128-point k-mesh for the density and further k-points of its own for the field's response): 32 s on 16 vCPUs (AMD EPYC).", "Together these used 17 vCPU-minutes."]}}